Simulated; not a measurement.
{"series": "Crystals of M(C15H39N4Si3) (C15H39N4Si3 is C[Si](C)(C)[N-]CCN(CC[N-][Si](C)(C)C)CC[N-][Si](C)(C)C)", "what_changes": "the metal M, or the crystal's form", "about": "These values are gathered from the members' own records, and the series may have further members that aren't given here. A pair of members is compared in the methods that have both. The methods disagree on it if two put it in opposite orders, each by more than any stated margin, and it's otherwise too close to tell if one is within that margin. Signs are counted likewise. A percentage is null where the mean size is within the margin. Agreement between methods doesn't show that they're right.", "quantities": [{"quantity": "the static energy of sublimation, in kJ/mol", "methods_and_checks": ["Plane-wave PAW DFT in VASP 6.6.1, at 520 eV, without spin–orbit coupling. rev-vdW-DF2 relaxed the crystal, with its cell and in its starting symmetry unless a mode at Γ proved clearly unstable, and the free molecule. r²SCAN-D4, r²SCAN+rVV10 and, in all but the dearest crystals, PBE0-D4 are single points on those structures. The compound is taken to stay this crystal and to evaporate whole: melting, other crystal forms, the loss of a ligand and decomposition weren't calculated, so a value doesn't show that it can be sublimed. In a check against measurements, rev-vdW-DF2 met our marks for enthalpies and temperatures, but missed our mark for changes between like compounds. They're mostly halides, carbonyls, cyclopentadienyls and β-diketonates, with no amide or alkoxide. Some vibrations, single points and gases' shapes were redone after its first scores. On 69 measured crystals the enthalpy's mean error was 13% in rev-vdW-DF2, 13% in r²SCAN-D4, 19% in r²SCAN+rVV10 and 11% in PBE0-D4, with biases of +8%, +3%, +17% and +3%. Part of that is the measurements', as two of one compound differ by 13% on average, in the 39 that have several. In rev-vdW-DF2 the change between 92 like pairs was off by 14 kJ/mol (81% of its mean size), with the right sign in 40 of the 53 changes of 10 kJ/mol or more. On 29, the kelvins at which a measured pressure is reached were off by 8%, 12%, 8% and 12%, in that order of methods, and the pressures by a mean 1.0, 1.6, 1.0 and 1.7 powers of ten. For the 16 metal-organics, hypothetical packings included, log10 of the calculated pressure over the measured one averaged +1.2, +1.9, +0.1 and +2.4, and 9 M(acac)3's entropies of sublimation were 12 to 20% too high, which r²SCAN+rVV10's high enthalpies offset. Hypothetical packings were off by 24% in 25 enthalpies and 15% in 6 temperatures, in rev-vdW-DF2. The worst temperature, ZrBr4's, was off by -44%."], "members": [{"member": "Cr(C15H39N4Si3) in P2_1/c, COD 4320206", "rev-vdW-DF2": 118.7, "r²SCAN-D4": 105.1, "r²SCAN+rVV10": 118.8, "PBE0-D4": 100.9}, {"member": "Bi(C15H39N4Si3) in R-3, COD 4318862", "rev-vdW-DF2": 140.4, "r²SCAN-D4": 126.9, "r²SCAN+rVV10": 143.3, "PBE0-D4": 124.2}], "agreement": {"margin": 2.0, "all methods": {"on_each_member's_sign": {"agree": 2, "disagree": 0}, "on_each_pair's_order": {"agree": 1, "disagree": 0}}, "r²SCAN-D4 against rev-vdW-DF2": {"on_each_member's_sign": {"agree": 2, "disagree": 0}, "on_each_pair's_order": {"agree": 1, "disagree": 0}, "mean_difference": -13.6, "mean_absolute_difference_as_percent_of_the_mean_size": 10.5, "mean_absolute_difference_in_changes_between_members_as_percent_of_their_mean_size": 0.5}, "r²SCAN+rVV10 against rev-vdW-DF2": {"on_each_member's_sign": {"agree": 2, "disagree": 0}, "on_each_pair's_order": {"agree": 1, "disagree": 0}, "mean_difference": 1.5, "mean_absolute_difference_as_percent_of_the_mean_size": 1.2, "mean_absolute_difference_in_changes_between_members_as_percent_of_their_mean_size": 12.9}, "PBE0-D4 against rev-vdW-DF2": {"on_each_member's_sign": {"agree": 2, "disagree": 0}, "on_each_pair's_order": {"agree": 1, "disagree": 0}, "mean_difference": -17.0, "mean_absolute_difference_as_percent_of_the_mean_size": 13.1, "mean_absolute_difference_in_changes_between_members_as_percent_of_their_mean_size": 7.4}}}]}